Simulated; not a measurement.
{"formula": "Na3ScSb2Te6", "space_group": "C2/m", "property": "refractive index and optical absorption", "method": {"name": "r²SCAN+rVV10 by independent particles, moved to HSE06's gap, without excitons, local fields, phonons or spin–orbit coupling", "program": "dft", "known_error": "In our tests on 54 crystals with direct gaps over 1.2 eV, it missed the refractive index measured below the gap by 3% on average, while Abbe numbers were about a quarter too high, and absorption near the edge was often only half the measured."}, "notes": ["If p, d or f levels of Sb and Te form a band edge, spin–orbit coupling mixes them, which can shrink the spread between polarisations.", "The onsets share the error of HSE06's gap. In our tests on 150 semiconductors to which it gave 1 to 4 eV, HSE06 missed the measured gap by 0.3 eV on average, and was up to about 1 eV too narrow in ionic ones.", "Coordinates of k are in the reciprocal axes of the conventional cell.", "The remaining notes are on the crystal's structure and ground state.", "The gap in r²SCAN+rVV10 is typically 20 to 30% too narrow, by our tests."], "caution": "Some of these results are doubtful; see the notes after them.", "values": {"refractive_index_at_long_wavelengths": 3.51, "electronic_permittivity": 12.3, "refractive_index_at_589_nm": 4.3, "refractive_index_at_589_nm_by_polarisation": {"along b": 4.7, "nearly perpendicular to the bc plane": 4.53, "at 8° from c": 3.78}, "birefringence_at_long_wavelengths": 0.653, "birefringence_at_589_nm": 0.922, "abbe_number": null, "onset_of_direct_absorption_at_1_per_μm_eV": 1.8, "onset_above_band_gap_eV": 0.22, "onset_of_direct_absorption_at_10_per_μm_eV": 1.86, "direct_absorption_at_589_nm_per_μm": 51, "efficiency_of_an_ideal_solar_cell_0.5_μm_thick_by_direct_absorption_percent": 23.1}, "structure": {"cell": {"a": 7.519, "b": 13.026, "c": 7.829, "beta": 108.68}, "sites": [["Na", "2a", 0, 0, 0], ["Na", "4g", 0, 0.3248, 0], ["Sc", "2d", 0, 0.5, 0.5], ["Sb", "4h", 0, 0.1654, 0.5], ["Te", "4i", 0.2545, 0, 0.7308], ["Te", "8j", 0.2368, 0.3387, 0.7276]], "relaxed_in": "r²SCAN+rVV10", "starting_structure": "a calculated one from the Alexandria database"}, "ground_state": {"method": "r²SCAN+rVV10", "program": "dft", "energy_above_hull_meV_per_atom": 0, "magnetic_order": "none"}, "notes_on_the_results": {"notes": ["Every transition is moved up by 0.39 eV, which makes the least direct gap 1.79 eV, as in HSE06. The band gap in HSE06 is 1.58 eV, and without phonons nothing is absorbed between the two.", "The transition across r²SCAN+rVV10's least direct gap, at the zone-boundary point k = (0, 1, 0), is allowed: its Kane energy 2|p|²/m is 4.36 eV, as a mean over polarisations.", "Some polarisation reaches 1 per μm at 1.79 eV, and at 2.19 eV all of them do, a spread of 0.40 eV. The first polarisation lies along a and the last perpendicular to the ab plane, 88° apart.", "Up to 9 eV, the mean ε₂, smoothed by 0.1 eV, has peaks of 19 at 2.1 eV, 22 at 3.4 eV and 5.1 at 7.0 eV.", "Light of 589 nm lies above the direct gap, so the index there is the real part of a complex one, which we haven't tested and which can change fast with the wavelength. The mean index doesn't rise from 656 nm to 486, where it is 5.53 and 3.26, so it has no Abbe number.", "Sunlight (AM1.5G) offers 26.2 mA/cm² above the band gap of 1.58 eV, of which a film 500 nm thick on a mirror, with no reflection at its front, absorbs 19.7 by direct transitions. With only the radiative loss of a perfect absorber with that gap, a film's efficiency would be 23.1%.", "Spin–orbit coupling, which is left out, narrows the least direct gap by 0.13 eV, and may move the onsets by as much."]}, "run_times": {"this_property": ["HSE06 single point with band energies (12 atoms, 36 k-points, bands at 7 k-points): 18 s on 16 vCPUs (AMD EPYC).", "r²SCAN+rVV10 single point with independent-particle optics (12 atoms, 60 k-points, 151 bands, k·p interpolation between the k-points): 2.9 min on 4 vCPUs (Intel Xeon).", "r²SCAN+rVV10 single point with independent-particle optics (12 atoms, 60 k-points, 1 k-point for the optics, 25 empty bands): 68 s on 4 vCPUs (Intel Xeon).", "Together these used 21 vCPU-minutes."]}}